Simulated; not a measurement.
{"formula": "WFeB", "space_group": "P-62m", "property": "altermagnetism and spin splitting", "method": {"name": "r²SCAN", "program": "dft", "known_error": "Its classing of a given order agreed with a second analysis for all 137 antiferromagnets in our tests, so it is as sure as the calculated order and structure."}, "notes": ["The values leave out spin–orbit coupling.", "The remaining notes are on the crystal's structure and ground state.", "r²SCAN puts the magnetic metals Cr, Fe and Co too low in energy beside many of their compounds, so one that has been made can seem unstable, most of all where that element is among its competing phases.", "r²SCAN can give a metal moments that are too large, or that the real one lacks, and can choose the wrong order."], "caution": "The crystal's structure or ground state is in some doubt; see the notes after the results.", "values": {"is_altermagnet": false, "largest_spin_moment_within_a_sphere_μB": 1.81}, "measured": ["Measured on FeBW (Pnma): ordered moment 0.8 μB (for Fe, 8 K, neutron powder diffraction)."], "structure": {"cell": {"a": 5.912, "c": 3.097}, "sites": [["W", "3f", 0.4088, 0, 0], ["Fe", "3g", 0.7509, 0, 0.5], ["B", "1a", 0, 0, 0], ["B", "2d", "1/3", "2/3", 0.5]], "relaxed_in": "r²SCAN", "starting_structure": "a calculated one from the Open Quantum Materials Database"}, "ground_state": {"method": "r²SCAN", "program": "dft", "energy_above_hull_meV_per_atom": 29, "magnetic_order": "antiferromagnetic"}, "notes_on_the_results": {"notes": ["In the calculated order, spins are parallel out to 3.10 Å, and opposed in 2/3 of the Fe–Fe pairs at 3.92 Å and in none at 4.01 Å. The real crystal's pattern can be another.", "It isn't an altermagnet, since a translation takes one spin's atoms to the other's, which makes the two spins' bands the same at every k-point. None of the orders that were searched is one.", "The remaining notes are on the crystal's structure and ground state.", "Another structure of this formula, one from the Materials Project in space group Pnma, lies 15 meV per atom below the crystal.", "A non-collinear magnetic order, of which none was calculated, is likely to be lower.", "In its magnetic order, a distortion shifts atoms by up to 0.01 Å, which is averaged out in the structure that is given."]}}